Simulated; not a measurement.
{"formula": "La8Co4Ag", "space_group": "C2/m", "property": "relaxed structure and formation energy", "method": {"name": "r²SCAN", "program": "dft", "known_error": "On alloys and other crystals with few anions or none in our tests, it missed measured formation enthalpies by 0.05 eV per atom and volumes by 1.5% on average. Its competing phases and elements may have used any of our builds. Put on one zero, their energies agreed within 0.13 meV per atom in nine of ten, but about one magnetic run in fifty ended in another state."}, "notes": ["A learned potential took the relaxation's first steps, and DFT finished it. No distortion of lower symmetry was looked for, except any that an order of spins or orbitals brings, so the crystal may be unstable against one.", "The hull is built from a list of measured and predicted phases of these elements, in the same method. Most of those were relaxed by a learned potential and then loosely by DFT, which in a few left the potential's cell as it was.", "In our tests the cohesive energies of 22 transition metals missed by 0.4 eV per atom on average, and a compound carries its elements' errors in proportion.", "The states at the Fermi level are averaged over about 0.1 eV.", "A label such as La1 counts that element's sites, in the structure's order.", "The formation energy is relative to double hcp La, ferromagnetic fcc Co (lower in r²SCAN than its usual form) and fcc Ag.", "Our list of phases has no other structure of this formula, so none was compared.", "r²SCAN puts the magnetic metals Cr, Fe and Co too low in energy beside many of their compounds, so one that has been made can seem unstable, most of all where that element is among its competing phases. In our tests, the formation energies of CoSb, Co₂P, Zr₂Co, HfCo₂, FeGe, FeSi and Cr₃Si lay about 0.1 to 0.2 eV per atom above measured ones, but those of Pt's alloys with Cr or Fe (CrPt₃, FePt, FePt₃ and Fe₃Pt) lay about as far below."], "caution": "Some of these results are doubtful; see the notes after them.", "values": {"formation_energy_eV_per_atom": 0.009, "energy_above_hull_meV_per_atom": 102, "cohesive_energy_eV_per_atom": 4.08, "band_gap_eV": 0.0, "states_at_fermi_level_per_eV_per_atom": 0.79, "unenhanced_sommerfeld_coefficient_mJ_per_K2_per_mol_of_atoms": 1.86, "density_g_per_cm3": 6.31, "volume_Å3_per_atom": 29.45, "magnetic_order": "ferromagnetic", "kind_of_order_is_decided_in_this_method": false, "net_moment_μB_per_formula_unit": 0.38, "dimensions_of_bonding": 3, "is_polar": false, "nearest_neighbours_Å": {"La–Co": 2.34, "Co–Ag": 2.78}, "neighbours": {"La1": "3 Co (1 at 2.34 and 2 at 3.29 Å) and 6 La at 3.54 to 4.01 Å", "La2": "3 Co (2 at 2.74 and 1 at 2.76 Å), 1 Ag at 3.02 Å and 5 La (2 at 3.74, 2 at 3.91 and 1 at 4.01 Å)", "La3": "3 Co (1 at 2.50, 1 at 2.82 and 1 at 3.19 Å, the nearest two 105° apart), 1 Ag at 3.19 Å and 5 La at 3.40 to 3.95 Å [1 more Co at 3.95 Å]", "Co1": "6 La (2 at 2.50, 2 at 2.74 and 2 at 3.29 Å) and 1 Co at 2.76 Å", "Co2": "6 La (1 at 2.34, 3 at 2.76 to 2.82 and 2 at 3.19 Å) and 1 Ag at 2.78 Å", "Ag": "2 Co at 2.78 Å and 6 La (2 at 3.02 and 4 at 3.19 Å)"}, "lowest_mixture_of_other_formulas": [{"formula": "LaCo", "space_group": "P6_3/mmc", "share_of_atoms": 0.462, "formation_energy_eV_per_atom": -0.07, "structure_is_from": "our own calculations"}, {"formula": "La4Co", "space_group": "I4_1/amd", "share_of_atoms": 0.385, "formation_energy_eV_per_atom": -0.05, "structure_is_from": "Alexandria"}, {"formula": "LaAg", "space_group": "Pnma", "share_of_atoms": 0.154, "formation_energy_eV_per_atom": -0.268, "structure_is_by_analogy": true}], "energy_above_that_mixture_meV_per_atom": 102}, "structure": {"cell": {"a": 13.424, "b": 8.268, "c": 8.768, "beta": 128.11}, "sites": [["La", "4i", 0.1696, 0, 0.1757], ["La", "4i", 0.2791, 0, 0.8408], ["La", "8j", 0.056, 0.2946, 0.3272], ["Co", "4g", 0, 0.3333, 0], ["Co", "4i", 0.1898, 0, 0.4606], ["Ag", "2c", 0, 0, 0.5]], "relaxed_in": "r²SCAN", "before_relaxation": {"source": "a calculated one from the Alexandria database", "space_group": "C2/m", "cell": {"a": 13.055, "b": 8.33, "c": 9.584, "beta": 131.43}, "sites": [["La", "4i", 0.1913, 0, 0.1754], ["La", "4i", 0.3079, 0, 0.8558], ["La", "8j", 0.0594, 0.2722, 0.332], ["Co", "4g", 0, 0.2531, 0], ["Co", "4i", 0.2189, 0, 0.4997], ["Ag", "2c", 0, 0, 0.5]]}}, "notes_on_the_results": {"notes": ["The crystal's relaxation moved far from the starting structure.", "The magnetic order is undecided, since the lowest states are too close to rank with confidence. DFT often gives a metal weak moments that the real one lacks, so this one's may not be real."]}, "run_times": {"relaxation_and_ground_state": ["The learned potential PET-OMat, first guess at the structure, which DFT may not use (13 atoms): 9 s on 4 vCPUs (AMD EPYC).", "r²SCAN single point (13 atoms, 3×3×3 k-mesh, spin-polarised): 75 s on 4 vCPUs (AMD EPYC).", "r²SCAN single point, 10 runs: from 13 s (13 atoms, 5×5×5 k-mesh, light settings) to 3.9 min (26 atoms, 64 k-points, spin-polarised, light settings) on 16 vCPUs, summing to 14 min.", "r²SCAN relaxation, 2 runs (13 atoms): 20 s (108 k-points, 5 steps) and 61 s (100 k-points, 14 steps) on 16 vCPUs (AMD EPYC).", "r²SCAN single point with band energies (13 atoms, 252 k-points, bands at 179 k-points, spin-polarised): 2.9 min on 16 vCPUs (AMD EPYC).", "Together these used 5.1 vCPU-hours."]}}